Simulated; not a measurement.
{"formula": "BaIn2Se4", "space_group": "Fddd", "property": "point defect", "of": {"defect": "F on Se's site", "site": ["Se", "32h", 0.0043, 0.0927, 0.2488]}, "method": {"name": "r²SCAN+rVV10 supercell at one k-point, searched from several starting structures in PBEsol, corrected for its size, and set against HSE06's band edges", "program": "VASP 6.6.1, with our DFT code for the band edges and the permittivity, and pydefect 0.10.1 for the correction"}, "notes": ["Charges from +1 to −1 were calculated, in a supercell of 56 atoms whose images lie 13.2 Å apart. There, at one mean-value k-point, away from Γ, VASP relaxed 13 defect structures with PBEsol, and then, with r²SCAN+rVV10, the best at each charge that the defect held. A relaxation stops, often at its first step in the second functional, once it is predicted to gain under 4 meV more in the first or 8 meV in the second, and that gain is counted. One that runs out of steps may have up to 50 meV left. The size correction (after Kumagai and Oba) uses a static permittivity of 8.0 to 10.6 by axis. Of three sites it is on the one that is lowest at a charge of +1, by 0.01 and 0.16 eV in PBEsol. Its other charges were started only there, and on another site its levels may differ. Of the four sites that Se has, only three were calculated.", "The remaining notes are on the crystal's structure and ground state.", "The gap in r²SCAN+rVV10 is typically 20 to 30% too narrow, by our tests."], "caution": "Some of these results are doubtful; see the notes after them.", "structure": {"origin_choice": 2, "cell": {"a": 13.639, "b": 22.529, "c": 22.768}, "sites": [["Ba", "8a", 0.125, 0.125, 0.125], ["Ba", "8b", 0.125, 0.125, 0.625], ["Ba", "16g", 0.125, 0.125, 0.3726], ["In", "32h", 0.0868, 0.3043, 0.2498], ["In", "32h", 0.1245, 0.2613, 0.7507], ["Se", "32h", 0.001, 0.25, 0.3372], ["Se", "32h", 0.0014, 0.2504, 0.6633], ["Se", "32h", 0.0043, 0.0927, 0.2488], ["Se", "32h", 0.0166, 0.0853, 0.7512]], "relaxed_in": "r²SCAN+rVV10", "starting_structure": "a calculated one from the Materials Project"}, "values": {"host_band_gap_eV": 2.67, "stable_charges": null, "transition_levels": [{"charges": "+1/0", "above_valence_band_eV": null, "below_conduction_band_eV": null}, {"charges": "0/-1", "above_valence_band_eV": null, "below_conduction_band_eV": null}], "formation_energy_with_fermi_level_at_valence_band_top_eV": {"+1": -0.04, "0": null, "-1": 3.43}, "formation_energy_with_fermi_level_in_mid_gap_eV": null, "growth_for_these_energies": {"favours_the_defect": "most", "chemical_potentials_from_elements_at_0_K_eV": {"F": -4.01, "Se": -0.75}, "in_equilibrium_with": ["solid BaF₂ from the Materials Project", "solid InSe from the Materials Project"]}, "unpaired_electrons": {"+1": 0, "0": 1, "-1": 0}}, "ground_state": {"method": "r²SCAN+rVV10", "program": "our DFT code", "energy_above_hull_meV_per_atom": 0, "magnetic_order": "none"}, "notes_on_the_results": {"notes": ["Aligned by the mean electrostatic potential, HSE06's valence-band top lies 0.27 eV below r²SCAN+rVV10's, and its conduction-band bottom 0.19 eV above r²SCAN+rVV10's, whose gap is 2.21 eV with the supercell's settings. Unless it is said below, a deep level stays put while those edges move, so its depth changes by that edge's shift.", "At a charge of +1, it has 2 In at 2.16 to 2.28 Å, where Se had 2 In at 2.55 to 2.63 Å and 2 Ba at 3.34 Å (of which 2 Ba are now 3.72 to 3.84 Å away), and lies 0.7 Å off the site. At a charge of −1, it has 1 In at 2.36 Å and 2 Ba at 2.72 to 2.78 Å, where Se had 2 In at 2.55 to 2.63 Å and 2 Ba at 3.34 Å (of which 1 In is now 3.02 Å away), and lies 0.9 Å off the site, and 2 In atoms have moved 0.6 to 0.7 Å towards the defect's site. At a charge of 0 the defect has the localised electron. 41% of its orbital is on one In, with 39% in all on three Se and 7% on one F nearby. The In's bond to F, of 2.16 Å, lengthens by 0.46 Å, and its 3 bonds to Se, of 2.59 Å, lengthen by 0.15 Å.", "The following capture's numbers are only for information, and aren't settled, since the energy of one of its two charges isn't. At a charge of 0 the defect can capture a hole from the valence-band top, which frees 1.67 eV. The atoms then move, by 7.4 amu^½ Å in mass-weighted distance, and give 0.87 eV to phonons, so the emission peaks at 0.80 eV. Of that relaxation, 0.12 eV is the correction for the cell's size, mostly for the ions' polarisation beyond it. The motion and its forces are only those within the cell. By the forces that set off that motion, the phonons' mean energy is 18 meV, and so the Huang–Rhys factor is 49. That makes the band 0.29 eV wide at half its height in the cold, and 0.51 eV at 300 K. The two states' parabolas cross 0.18 eV up, which is the classical barrier to capture without light. Any error in HSE06's gap passes into these energies.", "At a charge of 0 the electron is loosely trapped. In our tests such ones came out up to 1.1 eV deeper than in HSE06, so that charge's energy and levels aren't settled. That charge may be the lowest in mid-gap, so the energy there isn't settled.", "These numbers aren't settled, and are only for information. The charges that came out stable are +1, 0 and −1. With the Fermi level at the valence-band top, the formation energy came out at 1.62 eV at a charge of 0. A localised carrier's energy is from an orbital of the distorted cell without it, and moves with its band edge from r²SCAN to HSE06. Counted from the valence-band top, the runs put the level (+1/0) at 1.67 eV and the level (0/−1) at 1.80 eV. In mid-gap the formation energy came out at 1.29 eV.", "F₂ is taken as no richer than at 1000 K and 1 bar, and all else is at 0 K. With the Fermi level less than 0.04 eV above the valence-band top its energy is below zero, so it would form until it had pushed the Fermi level back.", "Only the nearest neighbours are listed, so longer bonds may be left out. HSE06 often makes so wide a gap too narrow, by a few tenths of an eV or, in the widest, by over 2 eV, so levels may lie further from one edge or both than is given, and one just inside the true gap may be missed. The edges' error also passes into the formation energies of charged states, and of those with a shallow or localised carrier."], "on_the_method": {"known_error": "Twenty donors' levels were 0.15 eV from measured ones on average, but the seven deeper than 0.1 eV were 0.4 off and the worst 1.4; formation energies were 0.5 eV off for Schottky and Frenkel pairs, nearly all in halides, and a like calculation of neutral oxygen vacancies was 0.8 eV off."}}, "run_times": {"this_property": ["Our DFT code, r²SCAN single point, 2 runs (56 atoms): 13 s (9 k-points) and 30 s (3×3×3 k-mesh) on 16 vCPUs (AMD EPYC).", "Our DFT code, r²SCAN single point with band energies, 3 runs (56 atoms): from 22 s (9 k-points, bands at 4 k-points) to 35 s (3×3×3 k-mesh, bands at 4 k-points) on 16 vCPUs (AMD EPYC), summing to 90 s.", "Our DFT code, HSE06 single point (56 atoms, 3 k-points): 6.6 min on 32 vCPUs (AMD EPYC).", "Our DFT code, r²SCAN DFPT Γ-point phonons, permittivity and Born charges with their ground state (56 atoms, 2×2×2 k-mesh, further k-points of its own for the field's response): 9.4 min on 16 vCPUs (AMD EPYC).", "pydefect, finite-size charge corrections, 16 runs: 2 to 3 s each on 4 vCPUs (AMD EPYC), summing to 39 s.", "Its runs, timed or not, include those on the perfect crystal, and any on an element, but not those behind its hull of competing phases."]}}